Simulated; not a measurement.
{"subject": "InGaZnO₄ with Ge on 6.25% of the Ga sites (7.7×10²⁰ cm⁻³)", "series": ["Dopants on 6.25% of the Ga sites of InGaZnO₄ (7.7×10²⁰ cm⁻³)", "Ge on Ga in InGaZnO₄"], "host": {"name": "InGaZnO₄", "space_group": "R3m", "conventional_vectors_ang": {"a": [-1.655, 2.867, 0.0], "b": [3.311, 0.0, 0.0], "c": [0.0, 0.0, -25.765]}, "about": "Its lattice was relaxed beforehand in our DFT code, with r²SCAN. It's a crystal with its Ga and Zn in separate layers. Real IGZO has those mixed, and in transistors is mostly amorphous.", "conduction_edge_at": "Γ", "valence_edge_at": "0.33 of the way from Γ to Z"}, "cell": {"about": "One neutral dopant in a periodic cell with the undoped lattice, so the dopants form an ordered array, all of them substitutional, with no pairs, clusters or compensating defects. It doesn't show whether so much can be dissolved, or how much of it would be active in a real sample. In particular, one neutral dopant can't form a negative DX centre by taking another's electron.", "formula": "Zn16In16Ga15O64Ge", "nearest_dopants_apart_ang": 11.5, "vectors_ang": [[-6.621, 3.823, 8.588], [6.621, 3.823, 8.588], [0.0, 7.646, -8.588]]}, "structure": {"method": "r²SCAN in VASP 6.6.1 (our patched build), on a k-mesh of 3×3×3, through Γ, with our own optimiser. PBEsol first relaxed 6 starts with no symmetry in a cell of 63 atoms: the dopant on its site, with its neighbours moved out or in, with a bond broken in either of two ways, and shaken. r²SCAN then relaxed the lowest few there, each with the symmetry that it nearly had, and the best once more with no symmetry and a bond stretched. The lowest, and up to three others that might be lower at this concentration, were then relaxed in this cell. A form with less symmetry is taken only if it's lower by about 0.03 eV. In r²SCAN, a dopant whose valence differs from the replaced atom's began with a moment, and unless one is given lost it, or was lower without it. A hybrid's own relaxation, which wasn't run, might trap a carrier that this leaves free.", "site": "Ga site, beside 5 O", "point_group": "3m", "keeps_the_site's_symmetry": true, "dopant's_move_ang": 0.01, "bonds_ang": ["O 1.833", "O 1.833", "O 1.833", "O 1.884", "O 1.906"], "the_replaced_atom's_bonds_ang": ["O 1.911", "O 1.911", "O 1.911", "O 1.954", "O 1.971"], "atoms_near_the_dopant_ang": ["Ge 0.000 0.000 0.000", "O -1.587 0.916 -0.018", "O 0.000 -1.833 -0.018", "O 1.587 0.916 -0.018", "O 0.000 0.000 1.884", "O 0.000 0.000 -1.907", "Zn -1.667 0.962 -2.568", "Zn 0.000 -1.925 -2.568", "Zn 1.667 0.962 -2.568", "Ga 1.648 2.882 -0.005", "Ga -1.672 -2.869 -0.004", "Ga -1.648 2.882 -0.005", "Ga -3.320 -0.013 -0.004", "Ga 1.671 -2.869 -0.004", "Ga 3.320 -0.013 -0.004", "In -1.666 0.962 3.038", "In 0.000 -1.923 3.038", "In 1.666 0.962 3.038", "O 1.655 2.849 1.936", "O -1.640 -2.858 1.936", "O -1.655 2.849 1.936", "O -3.295 0.009 1.936", "O 1.640 -2.858 1.936", "O 3.295 0.009 1.936", "O 0.000 3.832 -0.026", "O -3.319 -1.916 -0.026", "O 3.318 -1.916 -0.026", "O 1.655 2.849 -1.965", "O -1.640 -2.858 -1.965", "O -1.655 2.849 -1.964", "O -3.295 0.008 -1.964", "O 1.640 -2.858 -1.965", "O 3.295 0.008 -1.964"]}, "lattice_strain": {"method": "r²SCAN in VASP 6.6.1 (our patched build): the doped cell's stress, less the undoped cell's and corrected for the plane waves' cutoff and the forces left on its atoms, over the host's stiffness. This is the strain that would free the cell, to first order, averaged over the dopant's orientations. It includes the free carriers' own effect. The bands below are at the undoped lattice, and the gap's further change is the undoped host's under this strain, in r²SCAN.", "known_error": "Against measured lattices, for 17 dopants in Si, Ge, diamond, GaAs, GaSb and two oxides, the median error in the strain over the dopants' density was 0.25 Å³, or 9%, with every sign right, which passed our check. In those oxides, Nb's in SrTiO₃ was 1% too large, and Sn's in In₂O₃ 37% too small. It has no layered host.", "mean_linear_strain_percent": 0.095, "by_axis_percent": {"across c": 0.15, "along c": -0.015}, "linear_strain_over_the_dopants'_density_ang3": 1.24, "gap's_further_change_eV": -0.008}, "bands": {"method": "Each method is a self-consistent run in VASP 6.6.1 (our patched build) on the structure above, with a Gaussian smearing of 0.08 eV and no spin–orbit coupling. Our own script unfolds its orbitals by projecting them on the host's Bloch states. A doped cell's band edge is where most of the weight of the host's edge state has gone, so the dopant's own states may lie in the gap beyond it. Where the dopant splits degenerate states, an edge or valley is the mean of those that fold onto one k-point of the cell. Changes are from the same cell with no dopant, and an edge's own shift is against the mean potential at the cores of the host's atoms beyond the dopant's neighbours. A share on an atom is that of the weight within all the atoms' spheres. Carriers count as free where over half of their orbital (or 35%, if that gives a whole number of them) lies on the host's few states nearest the edge, or nearly all on its nearest dozen, and the edge itself holds some. Two filled orbitals that share one such state evenly count as one. The plane waves reach 430 eV, with the PAW files Ga_d_GW, Ge_d_GW, In_d_GW, O_GW and Zn_GW. The undoped host's Fermi surface for that many carriers comes from fine k-meshes of its primitive cell, in the same method, at 0 K, and gives the rigid bands' values. The unfolded band's shift and slope at one pair of k-points then give the values with the dopant, and those with the same carriers in a uniform background in its place. Those points lie away from the array's Bragg planes, on HSE06's surface for the nearest of 0.5, 1, 2 or 3 carriers in the cell. An ordered array also slows an orbital just by mixing in the host's states that it folds nearby, as a random alloy wouldn't. So the slope is divided by that which the same mixture of up to 14 of the nearest would have in the rigid bands. The Fermi level and the edges keep the array's repulsion between those states, except among nearly level ones, whose mean is taken. The optical mass is ne²/ε₀ωp², with ωp unscreened, so a measured plasma edge lies lower by about √ε∞. It has no enhancement by phonons. None of these functionals has the carriers' dynamical screening, which narrows a real doped crystal's gap, and only the hybrid has part of their exchange. The absorption edge is the lowest vertical transition that the carriers don't block, whether or not it's allowed, with no excitons or band tails. The band that holds no carriers is taken to shift as its edge does. The array folds host states near the conduction edge onto each other, and the dopant's self-consistent potential mixes them. The scattering potential is the root-mean-square matrix element between those that first become nearly level, about 1.09 eV from the edge and 0.60 Å⁻¹ apart, times the cell's volume. Where a second band is nearly level at the same wavevector, the mean includes the element with it too, which may be zero by symmetry. In the Born approximation the rate of scattering between them goes as its square. It isn't a mobility, and says nothing of scattering between other states. It's left out where the dopant mixes them strongly with further levels.", "known_error": "The masses missed our check against measured plasma energies: for 10 pairs of host and dopant, HSE06's median error was 32%, and the meta-GGAs' 19 to 34%. In HSE06, Mo in In₂O₃ got no mass, and counts as a miss. P in Ge was within 1%, Sn in In₂O₃ about 10% too light, C in GaAs 45% too heavy, and Nb in SrTiO₃ 65% too light. Two labs' masses for Al in ZnO themselves differ by a factor of 1.8. The rise of the absorption edge, or of the Fermi level over the valence edge, missed our check: for 10 donors in oxides and GaN, HSE06's was always above the measured one, by a median of 0.24 eV, or 82%, and the meta-GGAs' by 0.23 to 0.29 eV. It had the right order in 39 of the 41 pairs of one lab's samples that differ by over 0.05 eV. The gap's narrowing by carriers missed our check: for Si in β-Ga₂O₃ and Zn in GaAs, HSE06 gave only about 12% of that inferred from measurements, and the meta-GGAs about 5%. In our tests on F in ZnO and Al in Si, a cutoff of 620 eV with finer grids moved the meta-GGAs' change of gap, Fermi level and mass by at most 1%. For Al in 54 atoms of Si, a finer k-mesh moved HSE06's by 3%, 1% and under 1%. The array's shape matters. For 147 dopants in two shapes of cell, scaled to one concentration, r²SCAN's change of gap differed by a median of 0.012 eV (28% of it), and for one in ten by over 0.04 eV, or more than its own size. Between two shapes of cell, for 120 donors and acceptors in r²SCAN, the dopant's effect on the Fermi level differed by a median of 0.006 eV (2% of its depth), and for one in ten by over 0.04 eV (9%). Its effect on the mass differed by under 4% of the mass for nine in ten.", "r²SCAN, a meta-GGA": {"k_mesh": "3×3×3, through Γ", "spin": "It was run without spin.", "outcome": "Each dopant gives 1 free electron to the host's conduction band, or 7.7×10²⁰ cm⁻³.", "undoped_gap_eV": 1.746, "gap_change_eV": -0.054, "conduction_edge": {"shift_eV": -0.085, "weight_kept_percent": 99, "on_the_dopant_percent": 2.0}, "valence_edge": {"shift_eV": -0.03, "weight_kept_percent": 97, "on_the_dopant_percent": 0.0}, "free_electrons": {"with_the_dopant": {"fermi_level_above_the_conduction_edge_eV": 1.004, "fermi_level_above_the_valence_edge_eV": 2.696, "absorption_edge's_rise_eV": 0.952, "optical_mass_in_electron_masses": 0.387, "unscreened_plasma_energy_eV": 1.65}, "undoped_in_a_uniform_background": {"gap_change_eV": -0.001, "fermi_level_above_the_conduction_edge_eV": 1.003, "absorption_edge's_rise_eV": 1.003, "optical_mass_in_electron_masses": 0.389, "unscreened_plasma_energy_eV": 1.65}, "undoped_with_rigid_bands": {"fermi_level_above_the_conduction_edge_eV": 1.0, "absorption_edge's_rise_eV": 1.001, "optical_mass_in_electron_masses": 0.39, "optical_mass_by_axis": {"across c": 0.388, "along c": 0.394}, "unscreened_plasma_energy_eV": 1.65, "states_at_the_fermi_level_per_eV_cm3": 1.5e+21}}, "band_at_the_fermi_surface": {"slope_over_the_undoped_band's": 1.01, "with_only_the_seven_nearest_put_down_to_the_array": 1.01, "with_the_array's_own_slowing": 1.0, "weight_kept_percent": 98, "on_the_dopant_percent": 2.1, "mostly_in_its_shell": "s", "on_the_replaced_atom_when_undoped_percent": 1.0}, "scattering_potential_for_electrons_eV_ang3": 66.0}, "TASK, a meta-GGA made for band gaps": {"k_mesh": "3×3×3, through Γ", "spin": "It was run without spin.", "outcome": "Each dopant gives 1 free electron to the host's conduction band, or 7.7×10²⁰ cm⁻³.", "undoped_gap_eV": 2.672, "gap_change_eV": -0.086, "conduction_edge": {"shift_eV": -0.12, "weight_kept_percent": 99, "on_the_dopant_percent": 2.5}, "valence_edge": {"shift_eV": -0.034, "weight_kept_percent": 97, "on_the_dopant_percent": 0.0}, "free_electrons": {"with_the_dopant": {"fermi_level_above_the_conduction_edge_eV": 0.922, "fermi_level_above_the_valence_edge_eV": 3.508, "absorption_edge's_rise_eV": 0.839, "optical_mass_in_electron_masses": 0.396, "unscreened_plasma_energy_eV": 1.63}, "undoped_in_a_uniform_background": {"gap_change_eV": -0.023, "fermi_level_above_the_conduction_edge_eV": 0.925, "absorption_edge's_rise_eV": 0.905, "optical_mass_in_electron_masses": 0.398, "unscreened_plasma_energy_eV": 1.63}, "undoped_with_rigid_bands": {"fermi_level_above_the_conduction_edge_eV": 0.918, "absorption_edge's_rise_eV": 0.921, "optical_mass_in_electron_masses": 0.401, "optical_mass_by_axis": {"across c": 0.396, "along c": 0.413}, "unscreened_plasma_energy_eV": 1.62, "states_at_the_fermi_level_per_eV_cm3": 1.5e+21}}, "band_at_the_fermi_surface": {"slope_over_the_undoped_band's": 1.01, "with_only_the_seven_nearest_put_down_to_the_array": 1.01, "with_the_array's_own_slowing": 0.99, "weight_kept_percent": 97, "on_the_dopant_percent": 2.9, "mostly_in_its_shell": "s", "on_the_replaced_atom_when_undoped_percent": 1.1}, "scattering_potential_for_electrons_eV_ang3": 85.0}, "LAK, a meta-GGA made for gaps and bonding": {"k_mesh": "3×3×3, through Γ", "spin": "It was run without spin.", "outcome": "Each dopant gives 1 free electron to the host's conduction band, or 7.7×10²⁰ cm⁻³.", "undoped_gap_eV": 1.978, "gap_change_eV": -0.046, "conduction_edge": {"shift_eV": -0.077, "weight_kept_percent": 99, "on_the_dopant_percent": 2.1}, "valence_edge": {"shift_eV": -0.031, "weight_kept_percent": 97, "on_the_dopant_percent": 0.0}, "free_electrons": {"with_the_dopant": {"fermi_level_above_the_conduction_edge_eV": 0.974, "fermi_level_above_the_valence_edge_eV": 2.906, "absorption_edge's_rise_eV": 0.93, "optical_mass_in_electron_masses": 0.39, "unscreened_plasma_energy_eV": 1.65}, "undoped_in_a_uniform_background": {"gap_change_eV": 0.01, "fermi_level_above_the_conduction_edge_eV": 0.973, "absorption_edge's_rise_eV": 0.984, "optical_mass_in_electron_masses": 0.393, "unscreened_plasma_energy_eV": 1.64}, "undoped_with_rigid_bands": {"fermi_level_above_the_conduction_edge_eV": 0.971, "absorption_edge's_rise_eV": 0.973, "optical_mass_in_electron_masses": 0.393, "optical_mass_by_axis": {"across c": 0.39, "along c": 0.399}, "unscreened_plasma_energy_eV": 1.64, "states_at_the_fermi_level_per_eV_cm3": 1.5e+21}}, "band_at_the_fermi_surface": {"slope_over_the_undoped_band's": 1.01, "with_only_the_seven_nearest_put_down_to_the_array": 1.01, "with_the_array's_own_slowing": 1.0, "weight_kept_percent": 98, "on_the_dopant_percent": 2.1, "mostly_in_its_shell": "s", "on_the_replaced_atom_when_undoped_percent": 1.0}, "scattering_potential_for_electrons_eV_ang3": 66.0}, "no_result": {"HSE06": "It wasn't run in this cell."}, "agreement": "The methods agree on the number of free carriers. At the undoped lattice the gap narrows in r²SCAN, TASK and LAK. Against the rigid bands', the optical mass changes by no more than 8% in r²SCAN, TASK and LAK."}, "run_times": ["PBEsol relaxation of a doped cell in VASP, 6 runs (63 atoms): 187 to 1,026 s each on 8 vCPUs (AMD EPYC).", "r²SCAN relaxation of a doped cell in VASP, 4 runs (63 to 112 atoms): 1,679 to 3,770 s each on 32 vCPUs (AMD EPYC, Intel Xeon).", "r²SCAN bands of the doped cell in VASP (112 atoms): 1,651 s on 32 vCPUs (AMD EPYC).", "r²SCAN bands of the undoped cell in VASP (112 atoms): 1,329 s on 32 vCPUs (Intel Xeon).", "r²SCAN bands of the undoped cell with carriers in a uniform background in VASP (112 atoms): 1,928 s on 32 vCPUs (AMD EPYC).", "TASK bands of the doped cell in VASP (112 atoms): 7,415 s on 32 vCPUs (AMD EPYC).", "TASK bands of the undoped cell in VASP (112 atoms): 3,031 s on 32 vCPUs (AMD EPYC).", "TASK bands of the undoped cell with carriers in a uniform background in VASP (112 atoms): 2,335 s on 32 vCPUs (AMD EPYC).", "LAK bands of the doped cell in VASP (112 atoms): 1,563 s on 32 vCPUs (AMD EPYC).", "LAK bands of the undoped cell in VASP (112 atoms): 1,080 s on 32 vCPUs (Intel Xeon).", "LAK bands of the undoped cell with carriers in a uniform background in VASP (112 atoms): 1,717 s on 32 vCPUs (AMD EPYC).", "r²SCAN stress of the doped cell in VASP (112 atoms): 3,723 s on 32 vCPUs (AMD EPYC).", "r²SCAN stress of the undoped cell in VASP (112 atoms): 1,818 s on 32 vCPUs (AMD EPYC)."]}